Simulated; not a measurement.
{"formula": "Y6Ni2Al", "space_group": "Immm", "property": "plasma frequency and Fermi velocity", "method": {"name": "r²SCAN", "program": "The DFT code and BoltzTraP2 26.3.1", "known_error": "In our tests on 28 metals, its plasma frequencies missed the measured ones by 13% in the median and were mostly too high, most of all in the magnets Fe and FeSn, at 1.7 and 2.6 times the measured."}, "notes": ["BoltzTraP2 interpolated the bands from 1530 irreducible k-points. The sums over the Fermi surface are at 300 K, without spin–orbit coupling. The plasma frequency is Drude's, unscreened. All electrons are taken to have one mean free path λ, which isn't calculated. Correlations that make electrons heavier are left out."], "structure": {"cell": {"a": 9.366, "b": 9.66, "c": 9.99}, "sites": [["Y", "8l", 0, 0.3029, 0.2347], ["Y", "8m", 0.1923, 0, 0.1739], ["Y", "8n", 0.2849, 0.3193, 0], ["Ni", "4g", 0, 0.1543, 0], ["Ni", "4i", 0, 0, 0.3819], ["Al", "2b", 0, 0.5, 0.5], ["Al", "2d", 0.5, 0, 0.5]], "relaxed_in": "r²SCAN", "starting_structure": "a calculated one from the Alexandria database"}, "values": {"plasma_frequency_eV": 1.6, "rms_fermi_velocity_1e5_m_per_s": 1.59, "resistivity_times_mean_free_path_1e-16_ohm_m2": 35.0, "lowest_plasma_frequency_eV": 1.49, "highest_plasma_frequency_eV": 1.78, "resistivity_times_mean_free_path_along_best_axis_1e-16_ohm_m2": 29.5, "resistivity_times_mean_free_path_along_worst_axis_1e-16_ohm_m2": 40.1}, "ground_state": {"method": "r²SCAN", "program": "dft", "energy_above_hull_meV_per_atom": 0, "magnetic_order": "none"}, "notes_on_the_results": {"notes": ["The plasma frequency is 1.78 eV along a, 1.50 along c and 1.49 along b, with a root mean square of 1.60. On their own k-mesh, these sums have 0.96 states per eV and atom at the Fermi level.", "The resistivity times λ is 29.5 × 10⁻¹⁶ Ω m² along a, 37.4 along c and 40.1 along b, with a harmonic mean of 35.0."]}, "run_times": {"this_property": ["r²SCAN single point with band energies, 10 runs (18 atoms, 96 k-points): from 15 s (bands at 38 k-points) to 76 s (bands at 765 k-points) on 16 vCPUs (AMD EPYC), summing to 8.2 min.", "BoltzTraP2, band interpolation and Boltzmann transport, 5 runs (18 atoms, 12 bands): from 3 s (38 irreducible k-points) to 17 s (1,530 irreducible k-points) on 4 vCPUs (AMD EPYC), summing to 32 s.", "Together these used 2.2 vCPU-hours."]}}